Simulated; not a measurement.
{"series": "XPS lines: Interstitial O, in a stack of amorphous HfO₂ between TiN(001) electrodes with 5.2 more O per nm², by its depth", "what_changes": "its depth. The atom with the hole differs too, as each member says", "about": "These values are gathered from the members' own records, and the series may have further members that aren't given here. A pair of members is compared in the methods that have both. The methods disagree on it if two put it in opposite orders, each by more than any stated margin, and it's otherwise too close to tell if one is within that margin. Signs are counted likewise. A percentage is null where the mean size is within the margin. Agreement between methods doesn't show that they're right.", "quantities": [{"quantity": "the added atom's O 1s binding energy from the Fermi level, in eV", "methods_and_checks": ["XPS binding energies by ΔSCF in VASP 6.6.1, with plane waves to 420 eV and PAW potentials, in the meta-GGA r²SCAN, the meta-GGA LAK and the GGA PBEsol, each self-consistent. A binding energy is the total energy with one core electron taken from one atom, less the ground state's, with the atoms held. The valence electrons relax about the hole. The hole is spherical and has no spin, and the other core electrons are frozen, so there are no multiplets, spin–orbit splittings, satellites or widths. The structures were relaxed beforehand in our DFT code's r²SCAN. The runs have the one k-point (¼, ¼, 0), 0.2 eV of Gaussian smearing and no spin. The electron goes to the Fermi level, so the cell stays neutral. The hole's periodic images are removed by this study's own model of a Gaussian charge between grounded plates, with the oxide's calculated optical permittivity. The metal's electrons screen the hole, partly on its own atom, whose gain is counted in the bands within about 1 eV of the Fermi level. Holes are made only in the metal and within about 5.5 Å of it, since in so small a cell a further one and its images can pull the oxide's conduction band down to the Fermi level. The defect has the lowest form that a search found near its site, from starts that were built by rule or proposed by learned potentials. It's named as it was built, and its bonds show what it became. Only a few of the added and near atoms have a hole. Most near ones were picked for a bond to an added atom or for the largest change of their potential in our DFT code, so they aren't typical. The Fermi level sets its charge. Its own images are removed by that model too, with the static permittivity and a charge that is fitted to the far atoms' levels. Each binding energy is calculated as a difference from the same line in a gas, and put on an absolute scale by the measured O 1s at 539.9 eV in H₂O (as given in Huang, J. Chem. Theory Comput., 20, 7990, 2024). A shift uses no measured value. Against measurements, this study's HSE06 values (r²SCAN's at metals) were off on average by 0.32 eV (28.4%) in 55 shifts of atoms at interfaces or defects (with the right sign in 50 of the 51 of 0.3 eV or more), 0.33 eV (12.1%) in 16 shifts between layers (with the right sign in 16 of the 16 of 0.3 eV or more) and 0.42 eV (42% of a typical shift of 1 eV) in 38 lines counted from another element's or from a metal's Fermi level. Our marks are 25% with nine right signs in ten for each of the first two groups, and 0.5 eV for the third. By those, the first misses. Without GeO₂'s values, whose miss led us to change Ge's PAW file, the first group was 0.29 eV (26.6%) off, and the first misses. 49 more measured values have no calculated one. A measured peak's assignment to a bonding is itself often inferred, and some were measured on another shell, as Ga's and Ge's 3d. Of the shifts in the first two groups, O's 12 were 0.50 eV (32.1%) off. As a test of the frozen core, HSE06's shifts between gas molecules were set against all-electron ΔSCF in PySCF: O 1s was, on average over 15 shifts, 0.02 eV (1%) off. Each value is one atom's, in one small model, and atoms of one bonding differ by a few tenths of an eV in a glass. The core is frozen but for the hole."], "members": [{"member": "interstitial O, 2.3 Å into the electrode from the electrode's outer plane at interface 1: O302, added, with bonds to five Ti", "note": "With the defect, the added O302 has taken the site of N82, which has moved by 3.2 Å; 10 bonds beyond the defect's own atoms have formed or broken, so the changes include a rearrangement of the stack.", "r²SCAN": 530.9, "LAK": 530.9, "PBEsol": 530.96}, {"member": "interstitial O, 1.5 Å into the amorphous HfO₂ from the electrode's outer plane at interface 1: O302, added, with bonds to two Ti and one Hf", "note": "With the defect, Ti124 lies 2.4 Å from its own site in the clean stack; 15 bonds beyond the defect's own atoms have formed or broken, so the changes include a rearrangement of the stack.", "r²SCAN": 529.69, "LAK": 529.64, "PBEsol": 529.86}, {"member": "interstitial O, 4.3 Å into the amorphous HfO₂ from the electrode's outer plane at interface 1: O302, added, with bonds to two Hf", "note": "With the defect, O149 lies 1.6 Å from its own site in the clean stack; 8 bonds beyond the defect's own atoms have formed or broken, so the changes include a rearrangement of the stack.", "r²SCAN": 529.54, "LAK": 529.54, "PBEsol": 529.71}, {"member": "interstitial O, 1.8 Å into the amorphous HfO₂ from the electrode's outer plane at interface 2: O302, added, with bonds to two Hf and one Ti", "note": "With the defect, O163 lies 2.8 Å from its own site in the clean stack; the added O302 has taken the site of O163; 11 bonds beyond the defect's own atoms have formed or broken, so the changes include a rearrangement of the stack.", "r²SCAN": 529.81, "LAK": 529.8, "PBEsol": 529.93}], "agreement": {"margin": 0.1, "all methods": {"on_each_member's_sign": {"agree": 4, "disagree": 0}, "on_each_pair's_order": {"agree": 4, "disagree": 0, "too_close_to_tell": 2}}, "LAK against r²SCAN": {"on_each_member's_sign": {"agree": 4, "disagree": 0}, "on_each_pair's_order": {"agree": 5, "disagree": 0, "too_close_to_tell": 1}, "mean_difference": -0.015, "mean_absolute_difference_as_percent_of_the_mean_size": 0.0, "mean_absolute_difference_in_changes_between_members_as_percent_of_their_mean_size": 3.8}, "PBEsol against r²SCAN": {"on_each_member's_sign": {"agree": 4, "disagree": 0}, "on_each_pair's_order": {"agree": 5, "disagree": 0, "too_close_to_tell": 1}, "mean_difference": 0.13, "mean_absolute_difference_as_percent_of_the_mean_size": 0.0, "mean_absolute_difference_in_changes_between_members_as_percent_of_their_mean_size": 9.0}}}, {"quantity": "the change that the defect makes in an atom's Ti 2p binding energy, in eV", "methods_and_checks": ["XPS binding energies by ΔSCF in VASP 6.6.1, with plane waves to 420 eV and PAW potentials, in the meta-GGA r²SCAN, the meta-GGA LAK and the GGA PBEsol, each self-consistent. A binding energy is the total energy with one core electron taken from one atom, less the ground state's, with the atoms held. The valence electrons relax about the hole. The hole is spherical and has no spin, and the other core electrons are frozen, so there are no multiplets, spin–orbit splittings, satellites or widths. The structures were relaxed beforehand in our DFT code's r²SCAN. The runs have the one k-point (¼, ¼, 0), 0.2 eV of Gaussian smearing and no spin. The electron goes to the Fermi level, so the cell stays neutral. The hole's periodic images are removed by this study's own model of a Gaussian charge between grounded plates, with the oxide's calculated optical permittivity. The metal's electrons screen the hole, partly on its own atom, whose gain is counted in the bands within about 1 eV of the Fermi level. Holes are made only in the metal and within about 5.5 Å of it, since in so small a cell a further one and its images can pull the oxide's conduction band down to the Fermi level. The defect has the lowest form that a search found near its site, from starts that were built by rule or proposed by learned potentials. It's named as it was built, and its bonds show what it became. Only a few of the added and near atoms have a hole. Most near ones were picked for a bond to an added atom or for the largest change of their potential in our DFT code, so they aren't typical. The Fermi level sets its charge. Its own images are removed by that model too, with the static permittivity and a charge that is fitted to the far atoms' levels. Each binding energy is calculated as a difference from the same line in a gas, and put on an absolute scale by the measured Ti 2p₃/₂ at 465.4 eV in TiCl₄ (as given in Kahk, Faraday Discuss., 236, 364, 2022). A shift uses no measured value. Against measurements, this study's HSE06 values (r²SCAN's at metals) were off on average by 0.32 eV (28.4%) in 55 shifts of atoms at interfaces or defects (with the right sign in 50 of the 51 of 0.3 eV or more), 0.33 eV (12.1%) in 16 shifts between layers (with the right sign in 16 of the 16 of 0.3 eV or more) and 0.42 eV (42% of a typical shift of 1 eV) in 38 lines counted from another element's or from a metal's Fermi level. Our marks are 25% with nine right signs in ten for each of the first two groups, and 0.5 eV for the third. By those, the first misses. Without GeO₂'s values, whose miss led us to change Ge's PAW file, the first group was 0.29 eV (26.6%) off, and the first misses. 49 more measured values have no calculated one. A measured peak's assignment to a bonding is itself often inferred, and some were measured on another shell, as Ga's and Ge's 3d. As a test of the frozen core, HSE06's shifts between gas molecules were set against all-electron ΔSCF in PySCF: Ti 2p was, in one shift, 0.29 eV (7%) too large. Each value is one atom's, in one small model, and atoms of one bonding differ by a few tenths of an eV in a glass. The core is frozen but for the hole."], "members": [{"member": "interstitial O, 2.3 Å into the electrode from the electrode's outer plane at interface 1: Ti86, bonded to the added O, with bonds to five N and one O", "note": "With the defect, the added O302 has taken the site of N82, which has moved by 3.2 Å; 10 bonds beyond the defect's own atoms have formed or broken, so the changes include a rearrangement of the stack.", "r²SCAN": 0.09, "LAK": 0.08, "PBEsol": 0.09}, {"member": "interstitial O, 1.5 Å into the amorphous HfO₂ from the electrode's outer plane at interface 1: Ti124, bonded to the added O, with bonds to five O and one N", "note": "With the defect, Ti124 lies 2.4 Å from its own site in the clean stack; 15 bonds beyond the defect's own atoms have formed or broken, so the changes include a rearrangement of the stack. In r²SCAN, LAK and PBEsol the hole on Ti124 with the defect takes much of an electron from the metal, so its line is a well-screened state's, up to about 1 eV under the poorly screened one.", "r²SCAN": 0.77, "LAK": 0.78, "PBEsol": 0.66}, {"member": "interstitial O, 1.8 Å into the amorphous HfO₂ from the electrode's outer plane at interface 2: Ti15, bonded to the added O, with bonds to five N and one O", "note": "With the defect, O163 lies 2.8 Å from its own site in the clean stack; the added O302 has taken the site of O163; 11 bonds beyond the defect's own atoms have formed or broken, so the changes include a rearrangement of the stack.", "r²SCAN": 0.0, "LAK": 0.0, "PBEsol": 0.0}], "agreement": {"margin": 0.1, "all methods": {"on_each_member's_sign": {"agree": 1, "disagree": 0, "too_close_to_tell": 2}, "on_each_pair's_order": {"agree": 2, "disagree": 0, "too_close_to_tell": 1}}, "LAK against r²SCAN": {"on_each_member's_sign": {"agree": 1, "disagree": 0, "too_close_to_tell": 2}, "on_each_pair's_order": {"agree": 2, "disagree": 0, "too_close_to_tell": 1}, "mean_difference": 0.0, "mean_absolute_difference_in_changes_between_members_as_percent_of_their_mean_size": 2.6}, "PBEsol against r²SCAN": {"on_each_member's_sign": {"agree": 1, "disagree": 0, "too_close_to_tell": 2}, "on_each_pair's_order": {"agree": 2, "disagree": 0, "too_close_to_tell": 1}, "mean_difference": -0.0367, "mean_absolute_difference_as_percent_of_the_mean_size": 12.8, "mean_absolute_difference_in_changes_between_members_as_percent_of_their_mean_size": 14.3}}}, {"quantity": "the change that the defect makes in an atom's Hf 4f binding energy, in eV", "methods_and_checks": ["XPS binding energies by ΔSCF in VASP 6.6.1, with plane waves to 420 eV and PAW potentials, in the meta-GGA r²SCAN, the meta-GGA LAK and the GGA PBEsol, each self-consistent. A binding energy is the total energy with one core electron taken from one atom, less the ground state's, with the atoms held. The valence electrons relax about the hole. The hole is spherical and has no spin, and the other core electrons are frozen, so there are no multiplets, spin–orbit splittings, satellites or widths. The structures were relaxed beforehand in our DFT code's r²SCAN. The runs have the one k-point (¼, ¼, 0), 0.2 eV of Gaussian smearing and no spin. The electron goes to the Fermi level, so the cell stays neutral. The hole's periodic images are removed by this study's own model of a Gaussian charge between grounded plates, with the oxide's calculated optical permittivity. The metal's electrons screen the hole, partly on its own atom, whose gain is counted in the bands within about 1 eV of the Fermi level. Holes are made only in the metal and within about 5.5 Å of it, since in so small a cell a further one and its images can pull the oxide's conduction band down to the Fermi level. The defect has the lowest form that a search found near its site, from starts that were built by rule or proposed by learned potentials. It's named as it was built, and its bonds show what it became. Only a few of the added and near atoms have a hole. Most near ones were picked for a bond to an added atom or for the largest change of their potential in our DFT code, so they aren't typical. The Fermi level sets its charge. Its own images are removed by that model too, with the static permittivity and a charge that is fitted to the far atoms' levels. Each binding energy is calculated as a difference from the same line in a gas. A shift uses no measured value. Against measurements, this study's HSE06 values (r²SCAN's at metals) were off on average by 0.32 eV (28.4%) in 55 shifts of atoms at interfaces or defects (with the right sign in 50 of the 51 of 0.3 eV or more), 0.33 eV (12.1%) in 16 shifts between layers (with the right sign in 16 of the 16 of 0.3 eV or more) and 0.42 eV (42% of a typical shift of 1 eV) in 38 lines counted from another element's or from a metal's Fermi level. Our marks are 25% with nine right signs in ten for each of the first two groups, and 0.5 eV for the third. By those, the first misses. Without GeO₂'s values, whose miss led us to change Ge's PAW file, the first group was 0.29 eV (26.6%) off, and the first misses. 49 more measured values have no calculated one. A measured peak's assignment to a bonding is itself often inferred, and some were measured on another shell, as Ga's and Ge's 3d. As a test of the frozen core, HSE06's shifts between gas molecules were set against all-electron ΔSCF in PySCF: Hf 4f was, on average over 3 shifts, 0.29 eV (21%) too large. Each value is one atom's, in one small model, and atoms of one bonding differ by a few tenths of an eV in a glass. The core is frozen but for the hole."], "members": [{"member": "interstitial O, 1.5 Å into the amorphous HfO₂ from the electrode's outer plane at interface 1: Hf201, bonded to the added O, with bonds to seven O", "note": "With the defect, Ti124 lies 2.4 Å from its own site in the clean stack; 15 bonds beyond the defect's own atoms have formed or broken, so the changes include a rearrangement of the stack.", "r²SCAN": -0.15, "LAK": -0.15, "PBEsol": -0.17}, {"member": "interstitial O, 4.3 Å into the amorphous HfO₂ from the electrode's outer plane at interface 1: Hf176, bonded to the added O, with bonds to six O", "note": "With the defect, O149 lies 1.6 Å from its own site in the clean stack; 8 bonds beyond the defect's own atoms have formed or broken, so the changes include a rearrangement of the stack.", "r²SCAN": -0.19, "LAK": -0.19, "PBEsol": -0.2}, {"member": "interstitial O, 4.3 Å into the amorphous HfO₂ from the electrode's outer plane at interface 1: Hf266, bonded to the added O, with bonds to five O", "note": "With the defect, O149 lies 1.6 Å from its own site in the clean stack; 8 bonds beyond the defect's own atoms have formed or broken, so the changes include a rearrangement of the stack.", "r²SCAN": -0.66, "LAK": -0.68, "PBEsol": -0.61}, {"member": "interstitial O, 1.8 Å into the amorphous HfO₂ from the electrode's outer plane at interface 2: Hf171, bonded to the added O, with bonds to seven O and one N", "note": "With the defect, O163 lies 2.8 Å from its own site in the clean stack; the added O302 has taken the site of O163; 11 bonds beyond the defect's own atoms have formed or broken, so the changes include a rearrangement of the stack.", "r²SCAN": -0.15, "LAK": -0.16, "PBEsol": -0.15}], "agreement": {"margin": 0.1, "all methods": {"on_each_member's_sign": {"agree": 4, "disagree": 0}, "on_each_pair's_order": {"agree": 3, "disagree": 0, "too_close_to_tell": 3}}, "LAK against r²SCAN": {"on_each_member's_sign": {"agree": 4, "disagree": 0}, "on_each_pair's_order": {"agree": 3, "disagree": 0, "too_close_to_tell": 3}, "mean_difference": -0.0075, "mean_absolute_difference_as_percent_of_the_mean_size": 2.6, "mean_absolute_difference_in_changes_between_members_as_percent_of_their_mean_size": 4.5}, "PBEsol against r²SCAN": {"on_each_member's_sign": {"agree": 4, "disagree": 0}, "on_each_pair's_order": {"agree": 3, "disagree": 0, "too_close_to_tell": 3}, "mean_difference": 0.005, "mean_absolute_difference_as_percent_of_the_mean_size": 7.0, "mean_absolute_difference_in_changes_between_members_as_percent_of_their_mean_size": 14.0}}}, {"quantity": "the change that the defect makes in an atom's O 1s binding energy, in eV", "methods_and_checks": ["XPS binding energies by ΔSCF in VASP 6.6.1, with plane waves to 420 eV and PAW potentials, in the meta-GGA r²SCAN, the meta-GGA LAK and the GGA PBEsol, each self-consistent. A binding energy is the total energy with one core electron taken from one atom, less the ground state's, with the atoms held. The valence electrons relax about the hole. The hole is spherical and has no spin, and the other core electrons are frozen, so there are no multiplets, spin–orbit splittings, satellites or widths. The structures were relaxed beforehand in our DFT code's r²SCAN. The runs have the one k-point (¼, ¼, 0), 0.2 eV of Gaussian smearing and no spin. The electron goes to the Fermi level, so the cell stays neutral. The hole's periodic images are removed by this study's own model of a Gaussian charge between grounded plates, with the oxide's calculated optical permittivity. The metal's electrons screen the hole, partly on its own atom, whose gain is counted in the bands within about 1 eV of the Fermi level. Holes are made only in the metal and within about 5.5 Å of it, since in so small a cell a further one and its images can pull the oxide's conduction band down to the Fermi level. The defect has the lowest form that a search found near its site, from starts that were built by rule or proposed by learned potentials. It's named as it was built, and its bonds show what it became. Only a few of the added and near atoms have a hole. Most near ones were picked for a bond to an added atom or for the largest change of their potential in our DFT code, so they aren't typical. The Fermi level sets its charge. Its own images are removed by that model too, with the static permittivity and a charge that is fitted to the far atoms' levels. Each binding energy is calculated as a difference from the same line in a gas, and put on an absolute scale by the measured O 1s at 539.9 eV in H₂O (as given in Huang, J. Chem. Theory Comput., 20, 7990, 2024). A shift uses no measured value. Against measurements, this study's HSE06 values (r²SCAN's at metals) were off on average by 0.32 eV (28.4%) in 55 shifts of atoms at interfaces or defects (with the right sign in 50 of the 51 of 0.3 eV or more), 0.33 eV (12.1%) in 16 shifts between layers (with the right sign in 16 of the 16 of 0.3 eV or more) and 0.42 eV (42% of a typical shift of 1 eV) in 38 lines counted from another element's or from a metal's Fermi level. Our marks are 25% with nine right signs in ten for each of the first two groups, and 0.5 eV for the third. By those, the first misses. Without GeO₂'s values, whose miss led us to change Ge's PAW file, the first group was 0.29 eV (26.6%) off, and the first misses. 49 more measured values have no calculated one. A measured peak's assignment to a bonding is itself often inferred, and some were measured on another shell, as Ga's and Ge's 3d. Of the shifts in the first two groups, O's 12 were 0.50 eV (32.1%) off. As a test of the frozen core, HSE06's shifts between gas molecules were set against all-electron ΔSCF in PySCF: O 1s was, on average over 15 shifts, 0.02 eV (1%) off. Each value is one atom's, in one small model, and atoms of one bonding differ by a few tenths of an eV in a glass. The core is frozen but for the hole."], "members": [{"member": "interstitial O, 1.5 Å into the amorphous HfO₂ from the electrode's outer plane at interface 1: O192, 2.4 Å from the defect's centre, with bonds to two Hf and one Ti", "note": "With the defect, Ti124 lies 2.4 Å from its own site in the clean stack; 15 bonds beyond the defect's own atoms have formed or broken, so the changes include a rearrangement of the stack.", "r²SCAN": -0.53, "LAK": -0.55, "PBEsol": -0.49}, {"member": "interstitial O, 4.3 Å into the amorphous HfO₂ from the electrode's outer plane at interface 1: O149, 2.5 Å from the defect's centre, with bonds to three Hf", "note": "With the defect, O149 lies 1.6 Å from its own site in the clean stack; 8 bonds beyond the defect's own atoms have formed or broken, so the changes include a rearrangement of the stack.", "r²SCAN": -0.78, "LAK": -0.86, "PBEsol": -0.7}, {"member": "interstitial O, 1.8 Å into the amorphous HfO₂ from the electrode's outer plane at interface 2: O163, 2.8 Å from the defect's centre, with bonds to two Hf and one Ti", "note": "With the defect, O163 lies 2.8 Å from its own site in the clean stack; the added O302 has taken the site of O163; 11 bonds beyond the defect's own atoms have formed or broken, so the changes include a rearrangement of the stack.", "r²SCAN": -0.23, "LAK": -0.26, "PBEsol": -0.21}], "agreement": {"margin": 0.1, "all methods": {"on_each_member's_sign": {"agree": 3, "disagree": 0}, "on_each_pair's_order": {"agree": 3, "disagree": 0}}, "LAK against r²SCAN": {"on_each_member's_sign": {"agree": 3, "disagree": 0}, "on_each_pair's_order": {"agree": 3, "disagree": 0}, "mean_difference": -0.0433, "mean_absolute_difference_as_percent_of_the_mean_size": 8.4, "mean_absolute_difference_in_changes_between_members_as_percent_of_their_mean_size": 10.9}, "PBEsol against r²SCAN": {"on_each_member's_sign": {"agree": 3, "disagree": 0}, "on_each_pair's_order": {"agree": 3, "disagree": 0}, "mean_difference": 0.0467, "mean_absolute_difference_as_percent_of_the_mean_size": 9.1, "mean_absolute_difference_in_changes_between_members_as_percent_of_their_mean_size": 10.9}}}]}